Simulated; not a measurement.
{"formula": "Sr2SmCu2TaO8", "space_group": "P4/mmm", "property": "relaxed structure and formation energy", "method": {"name": "r²SCAN", "program": "our DFT code", "known_error": "On compounds of trivalent lanthanides with 4f in the core in our tests, it missed measured volumes by 1.5% and five formation enthalpies by 0.1 eV per atom on average. Its competing phases and elements may have used any of our builds. Put on one zero, their energies agreed within 0.13 meV per atom in nine of ten, but about one magnetic run in fifty ended in another state."}, "notes": ["The values with spin–orbit coupling rest on a further run, with no atom moved and the spins started along c. All the others leave it out.", "The hull is built from a list of measured and predicted phases of these elements, in the same method. Most of those were relaxed by a learned potential and then loosely by DFT, which in a few left the potential's cell as it was.", "A label such as O1 counts that element's sites, in the structure's order.", "A real form can lie above another if it is made at high pressure or temperature. DFT can also misrank two forms, as r²SCAN puts rutile above anatase, and hcp Co above bcc.", "Sm is calculated as trivalent, with its 4f electrons held in the core, so their moment and levels are left out. Its PAW file is pslibrary's, regenerated with an added f projector that was set by agreement with VASP.", "Holding 4f in the core leaves false steps in formation energy from one lanthanide to the next. In our tests against measurement, and relative to La₂O₃, the sesquioxides in plain r²SCAN are bound too weakly by 0.4 eV for each Pr, 0.25 for Nd and 0.1 for Sm, and too strongly by up to 0.1 for Tb to Er and 0.2 for Tm. Gd's and Lu's, with 4f in the valence, are 0.15 and 0.2 too weak on that scale. The steps are smaller in alloys. The energy above the hull mostly cancels these steps. A frozen 4f shell overstates the lanthanides' contraction. In our r²SCAN tests against measured cells, insulators' volumes were typically 2% too large with Pr or Nd and 1 to 2% too small with Dy to Tm, against 0.5% too large with Y, La or Lu. Sm's empty 4f level may really lie below the conduction band, and narrow the gap.", "Its gap is called direct or indirect in the zone of the magnetic cell, which is twice as large as the crystal's primitive cell and folds its bands.", "Its values with spin–orbit coupling are our DFT code's without it, plus the changes that VASP finds in r²SCAN, since our DFT code can't add it with our PAW files that hold 4f electrons in the core.", "r²SCAN can choose the wrong magnetic order, or give one to a crystal that really has none."], "caution": "Some of these results are doubtful; see the notes after them.", "structure": {"cell": {"a": 3.905, "c": 11.61}, "sites": [["Sr", "2g", 0, 0, 0.2998], ["Sm", "1a", 0, 0, 0], ["Cu", "2h", 0.5, 0.5, 0.141], ["Ta", "1d", 0.5, 0.5, 0.5], ["O", "2e", 0, 0.5, 0.5], ["O", "2h", 0.5, 0.5, 0.331], ["O", "4i", 0, 0.5, 0.1291]], "relaxed_in": "r²SCAN", "before_relaxation": {"source": "a calculated one from the Materials Project", "space_group": "P4/mmm", "cell": {"a": 3.939, "c": 11.765}, "sites": [["Sr", "2g", 0, 0, 0.2994], ["Sm", "1a", 0, 0, 0], ["Cu", "2h", 0.5, 0.5, 0.1403], ["Ta", "1d", 0.5, 0.5, 0.5], ["O", "2e", 0, 0.5, 0.5], ["O", "2h", 0.5, 0.5, 0.3314], ["O", "4i", 0, 0.5, 0.128]]}}, "values": {"formation_energy_eV_per_atom": -2.644, "energy_above_hull_meV_per_atom": 20, "band_gap_eV": 0.6, "gap_is_direct": false, "least_direct_gap_eV": 0.99, "density_g_per_cm3": 7.14, "volume_Å3_per_atom": 12.65, "magnetic_order_without_4f_moments": "antiferromagnetic", "kind_of_order_is_decided_in_this_method": true, "net_moment_without_4f_moments_μB_per_formula_unit": 0.0, "formation_energy_with_spin_orbit_eV_per_atom": -2.636, "band_gap_with_spin_orbit_eV": 0.57, "dimensions_of_bonding": 3, "is_polar": false, "nearest_neighbours_Å": {"Ta–O": 1.95, "Cu–O": 1.96, "Sm–O": 2.46, "Sr–O": 2.78}, "neighbours": {"Sr": "12 O (8 at 2.78 and 4 at 3.04 Å) [SrO₁₂ cuboctahedron]", "Sm": "8 O at 2.46 Å [SmO₈ cube]", "Cu": "5 O (4 at 1.96 and 1 at 2.21 Å) [CuO₅ square pyramid]", "Ta": "6 O (4 at 1.95 and 2 at 1.96 Å) [TaO₆ octahedron]", "O1": "2 Ta at 1.95 Å (180° apart) and 4 Sr at 3.04 Å", "O2": "1 Ta at 1.96 Å, 1 Cu at 2.21 Å (Ta–O–Cu 180°) and 4 Sr at 2.78 Å", "O3": "2 Cu at 1.96 Å (172° apart), 2 Sm at 2.46 Å and 2 Sr at 2.78 Å"}, "shortest_distances_of_other_pairs_Å": {"Sm–Cu": 3.21, "Cu–Cu": 3.27, "Sr–Cu": 3.32, "Sr–Sm": 3.48, "Sr–Ta": 3.61, "Sr–Sr": 3.91, "Sm–Sm": 3.91, "Ta–Ta": 3.91}, "lowest_mixture_of_other_formulas": [{"formula": "Sr2SmTaO6", "space_group": "P2_1/c", "share_of_atoms": 0.714, "formation_energy_eV_per_atom": -3.411, "structure_is_by_analogy": true}, {"formula": "CuO", "space_group": "C2/c", "share_of_atoms": 0.286, "formation_energy_eV_per_atom": -0.771, "structure_is_from": "the Materials Project"}], "energy_above_that_mixture_meV_per_atom": 12}, "notes_on_the_results": {"notes": ["A learned potential took the relaxation's first steps, and DFT finished it. Its relaxation looked for no distortion of lower symmetry, except any that an order of spins or orbitals brings. A separate calculation of its harmonic phonons, in the same method, gave an imaginary mode. That may mean that the crystal would distort at 0 K, but in a metal or a magnet it can also be only an error of that calculation. These values are for the structure as given.", "Through its 12 O, Sr shares faces with 5 Sr, 1 Sm, 4 Cu and 4 Ta, and corners with 8 Sr and 4 Sm. Through its 8 O, Sm shares faces with 2 Sr, edges with 4 Sm and 8 Cu, and corners with 8 Sr. Through its 5 O, Cu shares faces with 4 Sr, edges with 4 Sm, and corners with 4 Cu (Cu–O–Cu 172°) and 1 Ta. Through its 6 O, Ta shares faces with 8 Sr, and corners with 2 Cu and 4 Ta (Ta–O–Ta 180°).", "The formation energy is relative to fcc Sr (ferromagnetic in r²SCAN, unlike the real metal; the moments lower that metal by about 8 meV per Sr atom), rhombohedral Sm, fcc Cu, bcc Ta and O₂ molecules.", "The crystal lies 20 meV per atom above another structure of this formula, one from the Materials Project in space group I4/mcm. That structure has a formation energy of −2.664 eV per atom and 12.5 Å³ per atom, and is listed with 28 atoms in its primitive cell. On its own mesh of k-points, that structure's gap is 0.7 eV in r²SCAN (a full calculation may find another magnetic order, and a gap that differs by about 1 eV).", "The relaxed crystal is itself among the listed phases, one from the Materials Project, and the Materials Project or the COD lists a sample in its space group.", "In VASP's r²SCAN, the gap with spin–orbit coupling is 0.56 eV, against 0.59 eV without it.", "Without a U, the gap in r²SCAN of a compound with moments on an open d shell can be several times too narrow."]}, "run_times": {"relaxation_and_ground_state": ["Our DFT code, r²SCAN single point, 8 runs (14 atoms): from 10 s (144 k-points, light settings) to 24 s (144 k-points, spin-polarised, light settings) on 4 vCPUs (AMD EPYC), summing to 2.0 min.", "Our DFT code, r²SCAN single point, 7 runs (28 atoms, spin-polarised): from 10 s to 18 s (both of those: 72 k-points, light settings) on 16 vCPUs (AMD EPYC), summing to 92 s.", "Our DFT code, r²SCAN relaxation, 6 runs (spin-polarised): from 18 s (14 atoms, 200 k-points, 5 steps) to 30 s (28 atoms, 100 k-points, 5 steps) on 16 vCPUs (AMD EPYC), summing to 2.2 min.", "Our DFT code, r²SCAN single point with band energies, 6 runs (28 atoms, 100 k-points, spin-polarised): from 16 s (bands at 7 k-points) to 31 s (bands at 60 k-points) on 16 vCPUs (AMD EPYC), summing to 2.3 min."]}}